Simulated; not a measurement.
{"formula": "LiTaO3", "space_group": "R3c", "property": "point defect", "of": {"defect": "O vacancy"}, "method": {"name": "r²SCAN supercell at one k-point, searched from several starting structures in PBEsol, corrected for its size, and set against HSE06's band edges, with the energies of the states that are stable or nearly so from a larger supercell of 190 atoms", "program": "VASP 6.6.1, with our DFT code for the band edges and the permittivity, and pydefect 0.10.1 for the correction", "known_error": "Seven anion vacancies' levels were 0.6 eV from measured ones on average; formation energies were 0.5 eV off for Schottky and Frenkel pairs, nearly all in halides, and a like calculation of neutral oxygen vacancies was 0.8 eV off; those tests had no larger supercell."}, "notes": ["Charges from +2 to 0 were calculated, in a supercell of 80 atoms whose images lie 10.3 Å apart. There, at one mean-value k-point, away from Γ, VASP relaxed six defect structures with PBEsol, and then, with r²SCAN, the best at each charge that the defect held. A relaxation stops, often at its first step in the second functional, once it is predicted to gain under 4 meV more in the first or 8 meV in the second, and that gain is counted. One that runs out of steps may have up to 50 meV left. The size correction (after Kumagai and Oba) uses a static permittivity of 33 to 39 by axis.", "In such a compound of Ta, HSE06's gap may be too wide as well as too narrow, and the levels' depths err with it. The edges' error also passes into the formation energies of charged states, and of those with a shallow or localised carrier.", "The remaining notes are on the crystal's structure and ground state.", "In a wide-gap oxide of Ti, V, Nb, Ta, Mo or W, the gap in r²SCAN is typically 0 to 15% below the measured edge of absorption, by our tests.", "With spin–orbit coupling a gap in r²SCAN is usually too narrow, so it needn't be nearer the real one than the gap without."], "caution": "Some of these results are doubtful; see the notes after them.", "values": {"host_band_gap_eV": 5.38, "stable_charges": [2, 1, 0], "further_charges_may_be_stable": true, "transition_levels": [{"charges": "+2/+1", "above_valence_band_eV": 4.23, "below_conduction_band_eV": 1.16}, {"charges": "+1/0", "above_valence_band_eV": 4.55, "below_conduction_band_eV": 0.84}], "formation_energy_with_fermi_level_at_valence_band_top_eV": {"+2": -6.24, "+1": -2.01, "0": 2.54}, "formation_energy_with_fermi_level_in_mid_gap_eV": -0.85, "growth_for_these_energies": {"favours_the_defect": "most", "chemical_potentials_from_elements_at_0_K_eV": {"O": -4.39}, "in_equilibrium_with": ["solid LiTaO₂ (structure by analogy)"]}, "opposite_growth": {"chemical_potentials_from_elements_at_0_K_eV": {"O": -1.1}, "in_equilibrium_with": ["O₂ gas at 1000 K and 1 bar"], "adds_to_formation_energy_eV": 3.29}, "unpaired_electrons": {"+2": 0, "+1": 1, "0": 0}, "capture_of_a_carrier": {"charge_before": 1, "captures": "hole", "zero_phonon_line_eV": 4.23, "relaxation_energy_eV": 1.21, "mean_phonon_energy_meV": 58, "huang_rhys_factor": 20.8, "classical_barrier_to_nonradiative_capture_eV": 1.87, "emission_peak_if_radiative_eV": 3.02, "emission_width_at_300_K_eV": 0.7}}, "structure": {"cell": {"a": 5.136, "c": 13.8}, "sites": [["Li", "6a", 0, 0, 0], ["Ta", "6a", 0, 0, 0.2168], ["O", "18b", 0.0471, 0.3437, 0.2856]], "relaxed_in": "r²SCAN", "starting_structure": "a measured one from the Crystallography Open Database"}, "ground_state": {"method": "r²SCAN", "program": "our DFT code", "energy_above_hull_meV_per_atom": 0, "magnetic_order": "none"}, "notes_on_the_results": {"notes": ["Aligned by the mean electrostatic potential, HSE06's valence-band top lies 0.73 eV below r²SCAN's, and its conduction-band bottom 0.31 eV above r²SCAN's, whose gap is 4.35 eV with the supercell's settings. These values leave out spin–orbit coupling, which narrows the ground state's gap by 0.13 eV. Unless it is said below, a deep level stays put while those edges move, so its depth changes by that edge's shift.", "With r²SCAN, VASP also relaxed the states that are stable or nearly so in a larger supercell, of 190 atoms whose images lie 13.7 Å apart, and corrected them likewise. That changed their energies by −0.10 eV at +2, −0.02 eV at +1 and +0.01 eV at 0. The results include those changes, while the structures, the relaxation that follows a capture and any other state's energy are the first cell's. Counting from the valence-band top, the first cell alone gave (+2/+1) at 4.15 eV; (+1/0) at 4.52 eV.", "At a charge of +2, its 2 nearest Ta (at first 1.91 to 2.07 Å away) move by 0.2 to 0.4 Å outwards, and its 2 nearest Li (at first 2.04 to 2.27 Å away) move about 0.25 Å outwards. At a charge of +1, with one unpaired electron and 57% of the atoms' spin on two Ta, its 2 nearest Ta (at first 1.91 to 2.07 Å away) move about 0.15 Å outwards, and its 2 nearest Li (at first 2.04 to 2.27 Å away) move about 0.15 Å outwards. At a charge of 0, its 2 nearest Ta (at first 1.91 to 2.07 Å away) move by under 0.05 Å on average, and its 2 nearest Li (at first 2.04 to 2.27 Å away) move about 0.05 Å outwards.", "At a charge of +1 the defect can capture a hole from the valence-band top, which frees 4.23 eV. The atoms then move, by 3.9 amu^½ Å in mass-weighted distance, and give 1.21 eV to phonons, so the emission peaks at 3.02 eV. Of that relaxation, 0.38 eV is the correction for the cell's size, mostly for the ions' polarisation beyond it. The motion and its forces are only those within the cell. By the forces that set off that motion, the phonons' mean energy is 58 meV, and so the Huang–Rhys factor is 21. That makes the band 0.63 eV wide at half its height in the cold, and 0.70 eV at 300 K. The two states' parabolas cross 1.9 eV up, which is the classical barrier to capture without light. Any error in HSE06's gap passes into these energies. Stiff modes rule the phonons' mean energy, so the Huang–Rhys factor is a lower bound. The hole is taken from its band's edge, though by this method it first traps itself in this crystal, by 0.79 eV, which would lower the zero-phonon line by as much. In our tests in GaN, this method's emission peaks were 0.15 to 0.9 eV too low.", "No run was made at a negative charge, since the search stops where PBEsol shows no level of the defect's own for more electrons, so such a state isn't ruled out.", "O₂ is taken as no richer than at 1000 K and 1 bar, and all else is at 0 K. With the Fermi level less than 3.12 eV above the valence-band top its energy is below zero, so it would form until it had pushed the Fermi level back.", "The remaining notes are on the crystal's structure and ground state.", "Learned potentials relaxed some other structures of this formula and put them higher, and DFT didn't calculate them, so one may still be lower."]}, "run_times": {"this_property": ["Our DFT code, r²SCAN single point (10 atoms, 108 k-points): 4 s on 4 vCPUs (Intel Xeon 6975P-C).", "Our DFT code, HSE06 single point with band energies (10 atoms, 4×4×4 k-mesh, bands at 3 k-points): 14 s on 16 vCPUs (Intel Xeon).", "Our DFT code, r²SCAN single point with band energies (10 atoms, 6×6×6 k-mesh, bands at 4 k-points): 6 s on 4 vCPUs (AMD EPYC 9R45).", "Our DFT code, r²SCAN DFPT Γ-point phonons, permittivity and Born charges with their ground state (10 atoms, 108 k-points, 108-point k-mesh for the density and further k-points of its own for the field's response): 42 s on 4 vCPUs (Intel Xeon Platinum 8259CL).", "pydefect, finite-size charge corrections, 10 runs: 2 to 3 s each on 4 vCPUs (AMD EPYC), summing to 24 s.", "Its runs, timed or not, include those on the perfect crystal, and any on an element, but not those behind its hull of competing phases."]}}